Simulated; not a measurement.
{"formula": "La4Ag3In2", "space_group": "C2/m", "property": "electric field gradients and quadrupole couplings", "method": {"name": "r²SCAN", "program": "dft", "known_error": "In our tests on 74 crystals, none a known magnet or with a U, 83 quadrupole couplings lay typically 10% from the measured ones, but small ones can be far off, and in four salts with nearly degenerate d orbitals Fe's Mössbauer splittings were mostly 1.6 to 3 times too large."}, "notes": ["The gradients are for atoms at rest. Vzz is the tensor's principal value of largest size. A coupling is the size of eQVzz/h, for the isotope's tabulated quadrupole moment Q (Stone, IAEA, INDC(NDS)-0833, 2021). A site's number counts its element's sites in the structure's order.", "Spin–orbit coupling is left out, which can move the gradients at and beside In. In our tests it moved some heavy elements' by next to nothing, and Bi's in Bi₂Se₃ by over half.", "The gradients are those of the magnetic state, whose order, uneven filling of the orbitals or slight distortion can give a site a gradient or an asymmetry that the structure's symmetry forbids. Where it makes a site's atoms differ, the largest is given. An NQR line leaves out the hyperfine field of that order, which would split it."], "caution": "Some of these results are doubtful; see the notes after them.", "structure": {"cell": {"a": 10.675, "b": 5.149, "c": 9.436, "beta": 106.27}, "sites": [["La", "4i", 0.0669, 0, 0.3556], ["La", "4i", 0.3606, 0, 0.1019], ["Ag", "2a", 0, 0, 0], ["Ag", "4i", 0.3668, 0, 0.4369], ["In", "4i", 0.2661, 0, 0.7265]], "relaxed_in": "r²SCAN", "starting_structure": "a calculated one from the Alexandria database"}, "values": {"sites": {"La1": {"Vzz_1e21_V_per_m2": 10.5, "asymmetry": 0.06, "isotope": "139La", "quadrupole_coupling_size_MHz": 52.4, "highest_NQR_line_MHz": 11.2}, "La2": {"Vzz_1e21_V_per_m2": -7.23, "asymmetry": 0.85, "isotope": "139La", "quadrupole_coupling_size_MHz": 36.0, "highest_NQR_line_MHz": 7.13}, "Ag1": {"Vzz_1e21_V_per_m2": -4.32, "asymmetry": 0.35}, "Ag2": {"Vzz_1e21_V_per_m2": 3.73, "asymmetry": 0.29}, "In": {"Vzz_1e21_V_per_m2": -3.16, "asymmetry": 0.55, "Vzz_axis": "at 80° to its shortest bond (to Ag)", "isotope": "115In", "quadrupole_coupling_size_MHz": 58.9, "highest_NQR_line_MHz": 9.58}}}, "ground_state": {"method": "r²SCAN", "program": "dft", "energy_above_hull_meV_per_atom": 41, "magnetic_order": "ferromagnetic", "kind_of_order_is_decided_in_this_method": false}, "notes_on_the_results": {"notes": ["By Löwdin's projections, In's p orbital along the axis of Vzz holds 0.87 electrons, and the two across it 0.84 each on average. These counts move charge from anions to cations, so they compare only between sites with like neighbours, and to about 0.03 electron. In our tests an imbalance of under 0.2 electron followed the gradient poorly.", "At La1, La2, Ag1 and Ag2, a coarser mesh of k-points may change the gradient by up to a quarter, or by 0.04 × 10²¹ V/m² where it is small.", "Where the asymmetry is near 1, Vzz's sign and axis say little.", "The remaining notes are on the crystal's structure and ground state.", "The magnetic order is undecided, since the lowest states are too close to rank with confidence. DFT often gives a metal weak moments that the real one lacks, so this one's may not be real."]}, "run_times": {"this_property": ["r²SCAN single point with electric field gradients, 2 runs (9 atoms, spin-polarised): 75 s (768 k-points) and 4.2 min (1,920 k-points) on 16 vCPUs (AMD EPYC).", "r²SCAN single point (9 atoms, 384 k-points, spin-polarised): 58 s on 16 vCPUs (AMD EPYC).", "Together these used 1.7 vCPU-hours."]}}